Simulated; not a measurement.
{"formula": "Sn3TeSe2", "space_group": "Immm", "property": "Bader charges", "method": {"name": "r²SCAN+rVV10, with Bader's analysis of the density", "program": "our DFT code", "known_error": "In our tests on over 100 crystals, our DFT code's and VASP's mean charges of an element differed by 0.01 e in the median, and by about 0.3 e at most, in perchlorates, where our DFT code's match a calculation with all the electrons."}, "notes": ["A Bader charge is not an oxidation state: in a salt it's usually smaller, and in an alloy it also counts how the atoms share the space.", "Our own script averages the atoms' charges, and gives any maximum of the density on a bond between two like atoms of a non-metal or metalloid to those atoms.", "Electrons between the atoms, as in an electride, count as an atom's unless the density has a maximum there.", "The values leave out spin–orbit coupling.", "The remaining notes are on the crystal's structure and ground state.", "The ground state's two gaps alone don't show whether spin–orbit coupling has inverted the bands."], "caution": "The crystal's structure or ground state is in some doubt; see the notes after the results.", "structure": {"cell": {"a": 4.314, "b": 6.13, "c": 12.916}, "sites": [["Sn", "2a", 0, 0, 0], ["Sn", "4i", 0, 0, 0.3234], ["Te", "2d", 0.5, 0, 0.5], ["Se", "4j", 0.5, 0, 0.1628]], "relaxed_in": "r²SCAN+rVV10", "starting_structure": "a calculated one from the Alexandria database"}, "values": {"mean_charges_e": {"Sn": 0.84, "Te": -0.7, "Se": -0.91}, "mean_basin_volumes_Å3": {"Sn": 24.4, "Te": 36.1, "Se": 30.7}}, "ground_state": {"method": "r²SCAN+rVV10", "program": "our DFT code", "energy_above_hull_meV_per_atom": 46, "magnetic_order": "none"}, "notes_on_the_results": {"notes": ["The remaining notes are on the crystal's structure and ground state.", "Another structure of this formula, one from OQMD in space group P-3m1, lies 13 meV per atom below the crystal.", "The ground state's bands, in r²SCAN+rVV10, touch or overlap only slightly, and that functional can close a real gap."]}, "run_times": {"this_property": ["Our DFT code, r²SCAN+rVV10 single point with Bader charges (6 atoms, 240 k-points): 32 s on 4 vCPUs (Intel Xeon)."]}}